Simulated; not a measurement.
{"formula": "LaSbTe", "space_group": "I4/mmm", "property": "band gap", "method": {"name": "HSE06, without phonons or spin–orbit coupling, but for the values that name the coupling", "program": "dft", "known_error": "In our tests HSE06 closed several narrow gaps, of up to 0.3 eV, and an optical one of 0.75 eV. A zero can also be false where the real crystal has a lower symmetry."}, "notes": ["The calculation keeps the crystal's symmetry, so it could miss a gap that needs orbitals or charges to order, or atoms to pair."], "caution": "The crystal's structure or ground state is in some doubt; see the notes after the results.", "structure": {"cell": {"a": 4.391, "c": 19.344}, "sites": [["La", "4e", 0, 0, 0.1389], ["Sb", "4c", 0, 0.5, 0], ["Te", "4e", 0, 0, 0.3128]], "relaxed_in": "r²SCAN+rVV10", "starting_structure": "a calculated one from the Alexandria database"}, "values": {"band_gap_eV": 0.0, "band_gap_with_spin_orbit_eV": 0.0}, "ground_state": {"method": "r²SCAN+rVV10", "program": "dft", "energy_above_hull_meV_per_atom": 13, "band_gap_eV": 0.0, "band_gap_with_spin_orbit_eV": 0.0, "magnetic_order": "none"}, "notes_on_the_results": {"notes": ["The valence and conduction bands overlap, by at least 0.26 eV.", "When HSE06 is made self-consistent with spin–orbit coupling, any gap is still under 0.05 eV.", "The remaining notes are on the crystal's structure and ground state.", "The crystal lies 13 meV per atom above another structure of this formula, one from the Materials Project in space group P4/nmm."]}, "run_times": {"this_property": ["HSE06 single point with band energies (6 atoms, 72 k-points, bands at 10 k-points): 19 s on 16 vCPUs (AMD EPYC).", "HSE06+SOC single point with band energies (6 atoms, 72 k-points, bands at 2 k-points): 1.9 min on 16 vCPUs (AMD EPYC).", "Together these used 36 vCPU-minutes."]}}